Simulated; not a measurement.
{"formula": "GaSe2", "space_group": "P1", "property": "Pockels effect", "method": {"name": "r²SCAN perturbation theory for χ⁽²⁾, the Raman tensors and the Born charges, and r²SCAN+rVV10 finite displacements for the vibrations at Γ, in a clamped cell at 0 K and at low optical frequency", "program": "The DFT code, with our own scripts for combining those by Veithen, Gonze and Ghosez's formula", "known_error": "In our tests on three crystals whose gaps in r²SCAN are under 1.5 eV, CdSe's r was 0.9 times the measured one, GaAs's 1.4 times, and CuCl's had the wrong sign."}, "notes": ["r is in Voigt's notation, with x along a and y in the plane of a and b. Symmetry gives the entries that aren't listed, and all change sign in the inverted crystal.", "Each largest value is over all polarisations of the light and directions of the field. The field's sense, which isn't given, is the one that makes r positive, and its parts' signs follow that.", "A field E changes the refractive index n by −n³rE/2.", "The electrons' and the ions' parts are given for the six largest entries only."], "caution": "The crystal's structure or ground state is in some doubt; see the notes after the results.", "structure": {"cell": {"a": 3.849, "b": 6.041, "c": 6.901, "alpha": 69.54, "beta": 87.06, "gamma": 81.91}, "sites": [["Ga", "1a", 0, 0, 0], ["Ga", "1a", 0.324, 0.582, 0.739], ["Se", "1a", 0.1234, 0.9949, 0.6667], ["Se", "1a", 0.4014, 0.4863, 0.4292], ["Se", "1a", 0.4973, 0.8919, 0.2387], ["Se", "1a", 0.8427, 0.4184, 0.9709]], "relaxed_in": "r²SCAN+rVV10", "starting_structure": "a calculated one from the Alexandria database"}, "values": {"largest_r_pm_per_V": 18.4, "largest_n3r_pm_per_V": 735, "largest_n3r_over_the_permittivity_along_the_field_pm_per_V": 43.3, "of_the_largest_r": {"light_polarised": "at θ = 65° from z and φ = −120° from x", "field": "at θ = 52° from z and φ = −113° from x", "electrons_part_pm_per_V": 9.16, "ions_part_pm_per_V": 9.19, "clamped_permittivity_along_the_field": 17.3, "vibrations_that_give_most": [{"frequency_cm-1": 86, "part_pm_per_V": 2.32, "kinetic_energy": "84% on Se and 16% on Ga"}, {"frequency_cm-1": 234, "part_pm_per_V": 1.87, "kinetic_energy": "93% on Se"}, {"frequency_cm-1": 219, "part_pm_per_V": 1.5, "kinetic_energy": "52% on Se and 48% on Ga"}]}, "of_the_largest_n3r": {"light_polarised": "at θ = 57° from z and φ = −120° from x", "field": "at θ = 52° from z and φ = −113° from x", "refractive_index": 3.444, "r_pm_per_V": 18.0, "electrons_part_pm_per_V": 9.0, "ions_part_pm_per_V": 8.99, "vibrations_that_give_most": [{"frequency_cm-1": 86, "part_pm_per_V": 2.32, "kinetic_energy": "84% on Se and 16% on Ga"}, {"frequency_cm-1": 234, "part_pm_per_V": 1.85, "kinetic_energy": "93% on Se"}]}, "of_the_largest_n3r_over_the_permittivity": {"light_polarised": "at θ = 57° from z and φ = −120° from x", "field": "at θ = 60° from z and φ = −92° from x", "refractive_index": 3.444, "r_pm_per_V": 17.0, "electrons_part_pm_per_V": 7.97, "ions_part_pm_per_V": 9.02, "clamped_permittivity_along_the_field": 16.0, "vibrations_that_give_most": [{"frequency_cm-1": 86, "part_pm_per_V": 1.84, "kinetic_energy": "84% on Se and 16% on Ga"}, {"frequency_cm-1": 219, "part_pm_per_V": 1.82, "kinetic_energy": "52% on Se and 48% on Ga"}]}, "r_pm_per_V": {"r22": 8.99, "r23": -6.53, "r11": 6.01, "r43": 5.38, "r62": 4.78, "r13": -4.42, "r21": 4.22, "r32": 4.06, "r42": -3.4, "r63": -3.26, "r52": -2.78, "r41": -1.81, "r51": -1.62, "r12": 1.51, "r53": 1.09, "r31": 0.48, "r33": -0.19, "r61": 0.02}, "electrons_parts_pm_per_V": {"r22": 3.36, "r23": -1.69, "r11": 6.39, "r43": 2.79, "r62": 3.32, "r13": -2.58}, "ions_parts_pm_per_V": {"r22": 5.62, "r23": -4.84, "r11": -0.38, "r43": 2.59, "r62": 1.46, "r13": -1.83}, "refractive_indices_for_light_polarised": {"at θ = 42° from z and φ = 33° from x": 2.518, "at θ = 78° from z and φ = 137° from x": 2.715, "at θ = 50° from z and φ = −123° from x": 3.463}}, "ground_state": {"method": "r²SCAN+rVV10", "program": "dft", "energy_above_hull_meV_per_atom": 82, "magnetic_order": "none"}, "notes_on_the_results": {"notes": ["The electrons' response keeps r²SCAN's own gap, which is about 1.2 eV on its k-mesh, though a mesh can miss the band edges. The cell is clamped, as above its acoustic resonances, so the part that a piezoelectric strain adds is left out.", "The remaining notes are on the crystal's structure and ground state.", "At its size, the gap in r²SCAN+rVV10 is typically 20 to 40% too narrow, by our tests, and can be under half the real one."]}, "run_times": {"this_property": ["r²SCAN DFPT Raman tensors and χ⁽²⁾ with their ground state (6 atoms, 96 k-points, 1,008-point k-mesh for the density and further k-points of its own for the field's response): 43 min on 16 vCPUs (Intel Xeon).", "r²SCAN+rVV10 finite-difference Γ-point phonons with their ground state (6 atoms, 160 k-points): 82 s on 16 vCPUs (AMD EPYC).", "r²SCAN DFPT permittivity and Born charges with their ground state (6 atoms, 160 k-points, 576-point k-mesh for the density and further k-points of its own for the field's response): 2.2 min on 16 vCPUs (AMD EPYC).", "Together these used 12 vCPU-hours."]}}